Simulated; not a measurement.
{"formula": "TcOF2", "space_group": "Pnna", "property": "electric field gradients and quadrupole couplings", "method": {"name": "r²SCAN", "program": "dft", "known_error": "In our tests on 74 crystals, none a known magnet or with a U, 83 quadrupole couplings lay typically 10% from the measured ones, but small ones can be far off, and in four salts with nearly degenerate d orbitals Fe's Mössbauer splittings were mostly 1.6 to 3 times too large."}, "notes": ["The gradients are for atoms at rest. Vzz is the tensor's principal value of largest size. A coupling is the size of eQVzz/h, for the isotope's tabulated quadrupole moment Q (Stone, IAEA, INDC(NDS)-0833, 2021).", "The gradients are those of the magnetic state, whose order, uneven filling of the orbitals or slight distortion can give a site a gradient or an asymmetry that the structure's symmetry forbids. Where it makes a site's atoms differ, the largest is given. An NQR line leaves out the hyperfine field of that order, which would split it.", "The remaining notes are on the crystal's structure and ground state.", "r²SCAN can choose the wrong magnetic order, or give one to a crystal that really has none."], "caution": "Some of these results are doubtful; see the notes after them.", "values": {"sites": {"Tc": {"Vzz_1e21_V_per_m2": 7.73, "asymmetry": 0.24, "isotope": "99Tc", "quadrupole_coupling_size_MHz": 24.1, "highest_NQR_line_MHz": 4.0}, "O": {"Vzz_1e21_V_per_m2": 6.6, "asymmetry": 0.88, "Vzz_axis": "at 19° to its shortest bond (to Tc)", "isotope": "17O", "quadrupole_coupling_size_MHz": 4.08, "highest_NQR_line_MHz": 1.1}, "F": {"Vzz_1e21_V_per_m2": 9.66, "asymmetry": 0.93}}}, "structure": {"cell": {"a": 5.384, "b": 4.898, "c": 8.553}, "sites": [["Tc", "4c", 0.25, 0, 0.1053], ["O", "4d", 0.1375, 0.25, 0.25], ["F", "8e", 0.0696, 0.2053, 0.9222]], "relaxed_in": "r²SCAN", "starting_structure": "a calculated one from the Alexandria database"}, "ground_state": {"method": "r²SCAN", "program": "dft", "energy_above_hull_meV_per_atom": 76, "magnetic_order": "antiferromagnetic"}, "notes_on_the_results": {"notes": ["By Löwdin's projections, O's p orbital along the axis of Vzz holds 1.46 electrons, and the two across it 1.66 each on average. These counts move charge from anions to cations, so they compare only between sites with like neighbours, and to about 0.03 electron. In our tests an imbalance of under 0.2 electron followed the gradient poorly.", "Where the asymmetry is near 1, Vzz's sign and axis say little.", "The remaining notes are on the crystal's structure and ground state.", "The crystal lies 76 meV per atom above another structure of this formula, one from our own calculations in space group Cc.", "Without a U, the gap in r²SCAN of a compound with moments on an open d shell can be several times too narrow."]}, "run_times": {"this_property": ["r²SCAN single point with electric field gradients (16 atoms, 180 k-points, spin-polarised): 39 s on 16 vCPUs (Intel Xeon).", "r²SCAN single point (16 atoms, 180 k-points, spin-polarised): 46 s on 16 vCPUs (Intel Xeon).", "Together these used 23 vCPU-minutes."]}}